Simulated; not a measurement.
{"formula": "MgBe2Te3", "space_group": "Cc", "property": "point defect", "of": {"defect": "Mg on Be's site", "site": ["Be", "4a", 0.497, 0.2427, 0.9929]}, "method": {"name": "DD-RSH-CAM supercell at one k-point, with the atoms held where r²SCAN+rVV10 left them after a search in PBEsol, and corrected for its size", "program": "VASP 6.6.1, with our DFT code for the band gap and the permittivities, and pydefect 0.10.1 for the correction"}, "notes": ["Charges from +2 to −2 were calculated, in a supercell of 48 atoms whose images lie 11.0 Å apart. There, at one mean-value k-point, away from Γ, VASP relaxed 17 defect structures with PBEsol, and then, with r²SCAN+rVV10, the best at each charge that the defect held. A relaxation stops, often at its first step in the second functional, once it is predicted to gain under 4 meV more in the first or 8 meV in the second, and that gain is counted. One that runs out of steps may have up to 50 meV left. The size correction (after Kumagai and Oba) uses a static permittivity of 8.2 to 8.3 by axis. Of two sites it is on the one that is lowest at a charge of 0, by 0.13 eV in PBEsol. Its other charges were started only there, and on another site its levels may differ.", "An electron that might trap itself beside it wasn't sought. Only the nearest neighbours are listed, so longer bonds may be left out.", "The remaining notes are on the crystal's structure and ground state.", "The gap in r²SCAN+rVV10 is typically 20 to 30% too narrow, by our tests.", "With spin–orbit coupling a gap in r²SCAN+rVV10 is usually too narrow, so it needn't be nearer the real one than the gap without."], "values": {"host_band_gap_eV": 3.09, "stable_charges": [0], "transition_levels": []}, "structure": {"cell": {"a": 7.219, "b": 12.614, "c": 7.152, "beta": 108.58}, "sites": [["Mg", "4a", 0, 0.0862, 0], ["Be", "4a", 0.0011, 0.4165, 0.9937], ["Be", "4a", 0.497, 0.2427, 0.9929], ["Te", "4a", 0.3554, 0.3986, 0.0976], ["Te", "4a", 0.3602, 0.233, 0.6262], ["Te", "4a", 0.4034, 0.08, 0.1295]], "relaxed_in": "r²SCAN+rVV10", "starting_structure": "a calculated one from the Alexandria database"}, "ground_state": {"method": "r²SCAN+rVV10", "program": "our DFT code", "energy_above_hull_meV_per_atom": 45, "magnetic_order": "none"}, "notes_on_the_results": {"notes": ["VASP then ran DD-RSH-CAM on one of the defect's structures and on the perfect cell, with the atoms held. Those are the states that were stable in r²SCAN or might become so, and the hybrid hasn't tested any other charge. The valence-band top is the perfect cell's highest level, moved by r²SCAN's step from its k-point to the true top, and the gap of 3.1 eV is DD-RSH-CAM's by our DFT code. These values leave out spin–orbit coupling, which narrows the ground state's gap by 0.26 eV. DD-RSH-CAM's share of exact exchange falls from 100% at short range to 16% at long range, which is the inverse of the crystal's electronic permittivity, and is half way between at 0.4 Å.", "The defect is neutral at every Fermi level, with no level found in the gap. No positive state was found to be stable in the gap. No negative state was found to be stable in the gap.", "Counting from the valence-band top, the study from r²SCAN+rVV10's energies, in HSE06's gap of 2.8 eV, has no level in the gap.", "At a charge of 0, it has 4 Te at 2.68 to 2.72 Å, where Be had 4 Te at 2.44 to 2.51 Å."], "on_the_method": {"known_error": "This sort of defect wasn't checked systematically, but donors' levels deeper than 0.1 eV were 0.4 eV from measured ones on average, and anion vacancies' 0.2 eV."}}, "run_times": {"this_property": ["Our DFT code, r²SCAN DFPT permittivity and Born charges with their ground state (12 atoms, 60 k-points, further k-points of its own for the field's response): 4 s on one H100 GPU.", "Our DFT code, RPA@r²SCAN dielectric matrix at one q-point with its ground state (12 atoms, 3 k-points, 1,287 empty bands, 150 eV screening cutoff): 50 s on 16 vCPUs (AMD EPYC).", "Our DFT code, DD-RSH-CAM single point (12 atoms, 36 k-points): 71 s on 16 vCPUs (AMD EPYC).", "Our DFT code, DD-RSH-CAM's screened stand-in single point with band energies (12 atoms, 36 k-points, bands at 1 k-point): 2.0 min on 16 vCPUs (Intel Xeon).", "Our DFT code, r²SCAN single point, 2 runs (12 atoms): 15 s (36 k-points) and 30 s (135 k-points) on 4 vCPUs (AMD EPYC).", "Our DFT code, r²SCAN single point with band energies (12 atoms, 36 k-points, bands at 79 k-points): 15 s on 16 vCPUs (AMD EPYC).", "Our DFT code, r²SCAN single point with band energies, 2 runs (12 atoms, 36 k-points): 17 s (bands at 8 k-points) and 21 s (bands at 20 k-points) on 4 vCPUs (AMD EPYC).", "Our DFT code, HSE06 single point with band energies (12 atoms, 36 k-points, bands at 1 k-point): 4.2 min on 16 vCPUs (Intel Xeon).", "Our DFT code, r²SCAN single point with band energies (12 atoms, 4×4×4 k-mesh, bands at 4 k-points): 16 s on 4 vCPUs (Intel Xeon 6975P-C).", "Our DFT code, r²SCAN DFPT Γ-point phonons, permittivity and Born charges with their ground state (12 atoms, 60 k-points, further k-points of its own for the field's response): 6.7 min on 4 vCPUs (Intel Xeon Platinum 8488C).", "pydefect, finite-size charge corrections, 14 runs: 2 to 3 s each on 4 vCPUs (AMD EPYC), summing to 29 s.", "Its runs, timed or not, include those on the perfect crystal, and the semilocal search for the defect's structures."]}}